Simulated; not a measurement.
{"formula": "Hf3Pd4P3", "space_group": "Pnma", "property": "surface energy and work function", "of": {"face": "(1 0 1)", "terminations": ["P, with Pd at 0.18 Å and Hf at 0.73 Å beneath it as cut", "P, with Hf at 0.66 Å beneath it as cut"]}, "method": {"name": "r²SCAN on a slab", "program": "dft", "known_error": "In our r²SCAN tests, work functions were 0.2 eV too low on average and up to 0.7 (37 faces of 16 crystals), and five elements' mean surface energies within 21% of measurement; compounds' are untested."}, "notes": ["The surface stress is rough: in our test on one face of a metal, it went from 0.8 to 1.9 N/m with the mesh and the thickness.", "The cut isn't flat, but goes round some atoms.", "The cut breaks 20.6 Hf–Pd (2.88 to 3.20 Å), 16.5 Pd–P (2.46 to 2.55 Å), 8.3 Hf–P (2.77 to 2.80 Å), 6.9 Pd–Pd (2.81 to 2.94 Å) and 5.5 Hf–Hf (3.41 to 3.44 Å) bonds per nm², for the two new faces together.", "The slab's two sides differ, so its energy and stress are their means, and any pair of numbers is in the order of the terminations.", "The slab is bare and stoichiometric. A learned potential (PET-OMat) chose its cut and starting positions, from which r²SCAN relaxed it, with its middle held. A reconstruction may have been missed, and no other thickness was tried.", "The values leave out spin–orbit coupling."], "structure": {"cell": {"a": 16.397, "b": 3.785, "c": 10.002}, "sites": [["Hf", "4c", 0.0479, 0.25, 0.1179], ["Hf", "4c", 0.2395, 0.25, 0.9779], ["Hf", "4c", 0.4389, 0.25, 0.0878], ["Pd", "4c", 0.0805, 0.25, 0.8181], ["Pd", "4c", 0.1285, 0.25, 0.3821], ["Pd", "4c", 0.2939, 0.25, 0.2682], ["Pd", "4c", 0.3244, 0.25, 0.6896], ["P", "4c", 0.1769, 0.25, 0.6094], ["P", "4c", 0.3861, 0.25, 0.4663], ["P", "4c", 0.4567, 0.25, 0.8205]], "relaxed_in": "r²SCAN", "starting_structure": "a measured one from the Crystallography Open Database", "slab": {"atoms": 80, "thickness_A": 17.1, "surface_cell": {"a": 3.78, "b": 19.21, "gamma": 90.0}}}, "values": {"mean_surface_energy_J_per_m2": 1.59, "work_function_eV": [4.29, 4.64], "mean_tensile_surface_stress_averaged_over_directions_N_per_m": 1.3, "outer_atoms_move_out_from_slab_middle_A": [{"P": -0.13}, {"P": -0.09}]}, "ground_state": {"method": "r²SCAN", "program": "dft", "energy_above_hull_meV_per_atom": 26, "magnetic_order": "none"}, "notes_on_the_results": {"notes": ["Another cut of this face gives 1.73 J/m².", "Another cut of this face gives 1.72 J/m², as the mean of its two sides."]}, "run_times": {"this_property": ["The learned potential PET-OMat, first guess at the structure, which DFT may not use (40 atoms): 9 s on 4 vCPUs (Intel Xeon).", "The learned potential PET-OMat, screening and relaxations of candidate slabs, 5 runs: from 57 s (at most 112 atoms, 1 face) to 3.3 min (at most 121 atoms, 9 faces) on 16 vCPUs (AMD EPYC), summing to 9.3 min.", "r²SCAN relaxation in a fixed cell, 5 runs (cell with vacuum, 6 steps): from 1.8 min (40 atoms, 40 k-points) to 10 min (80 atoms, 20 k-points) on 16 vCPUs (Intel Xeon), summing to 30 min.", "r²SCAN single point, 8 runs: from 93 s (40 atoms, 90 k-points, cell with vacuum) to 6.6 min (80 atoms, 45 k-points, cell with vacuum) on 16 vCPUs (Intel Xeon), summing to 28 min.", "Together these used 18 vCPU-hours.", "These runs were for 5 cuts of its faces together."]}}